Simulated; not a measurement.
{"formula": "Na3Ba2EuBiSb2", "space_group": "Amm2", "property": "Mössbauer parameters", "of": {"nucleus": "121Sb"}, "method": {"name": "r²SCAN+rVV10", "program": "dft", "known_error": "In our tests its isomer shifts missed 16 measured ones by 0.5 mm/s on average, and its quadrupole couplings missed 83 measured ones of various elements, three of them Sb's, by 10% in the median."}, "notes": ["The parameters are for atoms at rest. Velocities are for the γ ray of 37.13 keV. The coupling is eQVzz, for the ground level's tabulated quadrupole moment Q of −543 mb (Stone, IAEA, INDC(NDS)-0833, 2021).", "The hyperfine field rests on the calculated magnetic order, leaves out its orbital and dipolar parts, and isn't given as a value. At Sb in Pd₂MnSb it was 15% too large (Phys. Rev. C 13, OSTI 7362589).", "The isomer shift is against InSb, from the density at the nucleus by a straight line that is fitted to the measured shifts of 16 sites. In our tests that line put InSb itself at +0.47 mm/s, and not at zero. How well it ranks similar crystals hasn't been tested.", "Spin–orbit coupling is left out, which can move the gradients at and beside Eu, Bi and Sb. In our tests it moved some heavy elements' by next to nothing, and Bi's in Bi₂Se₃ by over half.", "The gradients are those of the magnetic state, whose order, uneven filling of the orbitals or slight distortion can give a site a gradient or an asymmetry that the structure's symmetry forbids.", "Where the asymmetry is near 1, the signs and Vzz's axis say little.", "The remaining notes are on the crystal's structure and ground state.", "r²SCAN can make the volume of a compound of divalent Eu 5% too small.", "r²SCAN puts europium's filled 4f states too high, so the real gap may be much wider than r²SCAN's.", "With spin–orbit coupling a gap in r²SCAN+rVV10 is usually too narrow, so it needn't be nearer the real one than the gap without.", "r²SCAN+rVV10 can choose the wrong magnetic order, or give one to a crystal that really has none."], "caution": "The crystal's structure or ground state is in some doubt; see the notes after the results.", "values": {"sites": {"Sb": {"isomer_shift_mm_per_s": 1.3, "quadrupole_coupling_mm_per_s": 1.21, "Vzz_1e21_V_per_m2": -2.75, "asymmetry": 0.86, "Vzz_axis": "along a", "contact_hyperfine_field_T": null}}}, "structure": {"cell": {"a": 4.987, "b": 14.34, "c": 8.482}, "sites": [["Na", "2a", 0, 0, 0], ["Na", "4d", 0, 0.1212, 0.3665], ["Ba", "4e", 0.5, 0.2117, 0.0281], ["Eu", "2b", 0.5, 0, 0.6577], ["Bi", "2b", 0.5, 0, 0.2541], ["Sb", "4d", 0, 0.1597, 0.7387]], "relaxed_in": "r²SCAN+rVV10", "starting_structure": "a calculated one from the Open Quantum Materials Database"}, "ground_state": {"method": "r²SCAN+rVV10", "program": "dft", "energy_above_hull_meV_per_atom": 6, "magnetic_order": "ferromagnetic", "kind_of_order_is_decided_in_this_method": false}, "notes_on_the_results": {"notes": ["At Sb the calculation gives a contact hyperfine field of −5.7 T, counted as positive along the crystal's net spin moment.", "By Löwdin's projections, Sb's valence shell holds 1.55 s and 4.18 p electrons, of which the p orbital along the axis of Vzz holds 1.37 electrons, and the two across it 1.40 each on average. These counts move charge from anions to cations, so they compare only between sites with like neighbours, and to about 0.03 electron. In our tests an imbalance of under 0.2 electron followed the gradient poorly. In a few test crystals an s electron was worth about −19 mm/s of shift, and a p electron +1.", "The remaining notes are on the crystal's structure and ground state.", "The magnetic order is undecided, since the lowest states are too close to rank with confidence.", "The gap depends on the order: in r²SCAN+rVV10 and on the same k-points, another state, with opposed spins and no net moment, has a gap that is 0.10 eV wider."]}, "run_times": {"this_property": ["r²SCAN+rVV10 single point with electric field gradients (9 atoms, 144 k-points, spin-polarised): 49 s on 16 vCPUs (Intel Xeon).", "r²SCAN+rVV10 single point (9 atoms, 144 k-points, spin-polarised): 24 s on 16 vCPUs (AMD EPYC).", "Together these used 19 vCPU-minutes."]}}